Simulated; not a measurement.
{"formula": "BaSnV2O8", "space_group": "C2/m", "property": "lattice thermal conductivity", "of": {"temperature_K": 300}, "method": {"name": "harmonic phonons by finite displacements in r²SCAN", "program": "Our DFT code for the forces and phonopy 4.13 for the interpolation, with our own scripts for the force constants and sums", "known_error": "In our tests of r²SCAN, 11 of 136 crystals with a measured structure had an imaginary mode, and in 7 crystals whose lowest mode was at 20i to 73i cm⁻¹, VASP's lay within 9 cm⁻¹ of it."}, "notes": ["Wavevectors q are in the reciprocal axes of the conventional cell.", "The values leave out spin–orbit coupling.", "The remaining notes are on the crystal's structure and ground state.", "In our tests on thirteen oxides of pentavalent V, the gap in r²SCAN was from 13% narrower than the measured one to 30% wider, and more often wider."], "caution": "Some of these results are doubtful; see the notes after them.", "values": {"conductivity_W_per_m_K": null}, "structure": {"cell": {"a": 8.68, "b": 5.67, "c": 7.754, "beta": 93.83}, "sites": [["Ba", "2a", 0, 0, 0], ["Sn", "2c", 0, 0, 0.5], ["V", "4i", 0.3736, 0, 0.7109], ["O", "4i", 0.2324, 0, 0.55], ["O", "4i", 0.3087, 0, 0.9066], ["O", "8j", 0.0158, 0.2444, 0.3065]], "relaxed_in": "r²SCAN", "starting_structure": "a calculated one, made by putting other elements into a structure from the Materials Project or the Crystallography Open Database and relaxing it with the learned potential PET-OMat"}, "ground_state": {"method": "r²SCAN", "program": "our DFT code", "energy_above_hull_meV_per_atom": 0, "magnetic_order": "none"}, "notes_on_the_results": {"notes": ["No conductivity was calculated, since the Boltzmann equation needs every phonon to be real.", "There are imaginary modes at 3 of the 6 wavevectors that were calculated. The lowest calculated mode is 37i cm⁻¹ at q = (1, 0, 1/2). It has 75% of its kinetic energy on Ba and 23% on O, and moves the atoms mostly along b. Ba moves furthest. So the crystal would distort at 0 K, unless zero-point motion prevents it. Heat can make such a structure stable, which harmonic phonons can't show."]}, "run_times": {"this_property": ["Our DFT code, r²SCAN single point, 101 runs: from 8 s (12 atoms, 64 k-points) to 32 s (24 atoms, 32 k-points) on 4 vCPUs (AMD EPYC), summing to 39 min.", "Our DFT code, r²SCAN DFPT permittivity and Born charges with their ground state (12 atoms, 48 k-points, further k-points of its own for the field's response): 11 s on 16 vCPUs (AMD EPYC).", "phonopy, phonon spectrum and thermal properties from given force constants (12 atoms): 4 s on 4 vCPUs (AMD EPYC).", "phonopy, phonon density of states from given force constants (12 atoms): 2 s on 4 vCPUs (AMD EPYC).", "Together these used 2.6 vCPU-hours."]}}